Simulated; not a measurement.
{"formula": "MgCo2Al", "space_group": "P4/mmm", "property": "Bader charges", "method": {"name": "r²SCAN, with Bader's analysis of the density", "program": "our DFT code", "known_error": "In our tests on over 100 crystals, our DFT code's and VASP's mean charges of an element differed by 0.01 e in the median, and by about 0.3 e at most, in perchlorates, where our DFT code's match a calculation with all the electrons."}, "notes": ["A Bader charge is not an oxidation state: in a salt it's usually smaller, and in an alloy it also counts how the atoms share the space.", "Our own script averages the atoms' charges, and gives any maximum of the density on a bond between two like atoms of a non-metal or metalloid to those atoms.", "Electrons between the atoms, as in an electride, count as an atom's unless the density has a maximum there.", "The remaining notes are on the crystal's structure and ground state.", "r²SCAN puts the magnetic metals Cr, Fe and Co too low in energy beside many of their compounds, so one that has been made can seem unstable, most of all where that element is among its competing phases.", "r²SCAN can give a metal moments that are too large, or that the real one lacks, and can choose the wrong order."], "values": {"mean_charges_e": {"Mg": 1.56, "Co": -1.65, "Al": 1.75}, "mean_basin_volumes_Å3": {"Mg": 5.3, "Co": 20.1, "Al": 6.3}}, "structure": {"cell": {"a": 2.901, "c": 6.17}, "sites": [["Mg", "1a", 0, 0, 0], ["Co", "2h", 0.5, 0.5, 0.2737], ["Al", "1b", 0, 0, 0.5]], "relaxed_in": "r²SCAN", "starting_structure": "a guess, made by putting other elements into a known structure and scaling its cell"}, "ground_state": {"method": "r²SCAN", "program": "our DFT code", "energy_above_hull_meV_per_atom": 168, "magnetic_order": "antiferromagnetic"}, "run_times": {"this_property": ["Our DFT code, r²SCAN single point with Bader charges (8 atoms, 810 k-points, spin-polarised): 45 s on 4 vCPUs (AMD EPYC)."]}}